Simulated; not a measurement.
{"formula": "NbPd3", "space_group": "I4/mmm", "property": "surface energy and work function", "of": {"face": "(0 0 1)", "terminations": ["NbPd, with 2 Pd at 2.01 Å beneath it as cut", "2 Pd, with NbPd at 2.01 Å beneath it as cut"]}, "method": {"name": "r²SCAN on a slab", "program": "dft", "known_error": "In our r²SCAN tests, work functions were 0.2 eV too low on average and up to 0.7 (37 faces of 16 crystals), and five elements' mean surface energies within 21% of measurement; compounds' are untested."}, "notes": ["The surface stress is rough: in our test on one face of a metal, it went from 0.8 to 1.9 N/m with the mesh and the thickness.", "The cut breaks 26.3 Nb–Pd (2.80 Å) and 26.3 Pd–Pd (2.80 Å) bonds per nm², for the two new faces together.", "The slab's two sides differ, so its energy and stress are their means, and any pair of numbers is in the order of the terminations.", "The slab is bare and stoichiometric. A learned potential (PET-OMat) chose its cut and starting positions, from which r²SCAN relaxed it, with its middle held. A reconstruction may have been missed, and no other thickness was tried."], "structure": {"cell": {"a": 3.901, "c": 8.027}, "sites": [["Nb", "2a", 0, 0, 0], ["Pd", "2b", 0, 0, 0.5], ["Pd", "4d", 0, 0.5, 0.25]], "relaxed_in": "r²SCAN", "starting_structure": "a measured one from the Crystallography Open Database", "slab": {"atoms": 16, "thickness_A": 16.1, "surface_cell": {"a": 3.9, "b": 3.9, "gamma": 90.0}}}, "values": {"mean_surface_energy_J_per_m2": 2.18, "work_function_eV": [4.68, 4.34], "mean_tensile_surface_stress_averaged_over_directions_N_per_m": 2.0, "outer_atoms_move_out_from_slab_middle_A": [{"Nb": -0.04, "Pd": 0.0}, {"Pd": -0.12}]}, "ground_state": {"method": "r²SCAN", "program": "dft", "energy_above_hull_meV_per_atom": 0, "magnetic_order": "none"}, "notes_on_the_results": {"notes": ["Another cut of this face gives 2.14 J/m²."]}, "run_times": {"this_property": ["The learned potential PET-OMat, first guess at the structure, which DFT may not use (4 atoms): 9 s on 4 vCPUs (AMD EPYC).", "The learned potential PET-OMat, screening and relaxations of candidate slabs, 3 runs (at most 112 atoms): from 23 s (1 face) to 2.0 min (13 faces) on 16 vCPUs (AMD EPYC), summing to 2.8 min.", "r²SCAN relaxation in a fixed cell, 5 runs (cell with vacuum): from 42 s (16 atoms, 100 k-points, 4 steps) to 5.4 min (32 atoms, 49 k-points, 7 steps) on 16 vCPUs, summing to 13 min.", "r²SCAN single point, 5 runs: from 34 s (8 atoms, 1,700 k-points) to 3.2 min (32 atoms, 100 k-points, cell with vacuum) on 16 vCPUs, summing to 6.3 min.", "r²SCAN single point, 5 runs: from 64 s (4 atoms, 3,332 k-points) to 3.5 min (8 atoms, 1,862 k-points) on 4 vCPUs, summing to 10 min.", "Together these used 6.7 vCPU-hours.", "These runs were for 5 cuts of its faces together."]}}